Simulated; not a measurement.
{"formula": "BaMg(CO3)2", "space_group": "R-3c", "property": "electric field gradients and quadrupole couplings", "method": {"name": "r²SCAN", "program": "dft", "known_error": "In our tests on 74 crystals, 83 quadrupole couplings of various elements lay typically 10% from the measured ones, and within 25% four times in five, though small ones can be far off."}, "notes": ["The gradients are for atoms at rest. Vzz is the tensor's principal value of largest size. A coupling is the size of eQVzz/h, for the isotope's tabulated quadrupole moment Q (Stone, IAEA, INDC(NDS)-0833, 2021).", "The remaining notes are on the crystal's structure and ground state.", "The gap in r²SCAN is typically 20 to 30% too narrow, by our tests."], "caution": "Some of these results are doubtful; see the notes after them.", "values": {"sites": {"Ba": {"Vzz_1e21_V_per_m2": 2.75, "asymmetry": 0.0, "isotope": "137Ba", "quadrupole_coupling_size_MHz": 15.7, "highest_NQR_line_MHz": 7.83}, "Mg": {"Vzz_1e21_V_per_m2": 0.163, "asymmetry": 0.0, "Vzz_axis": "along c", "isotope": "25Mg", "quadrupole_coupling_size_MHz": 0.784, "highest_NQR_line_MHz": 0.235}, "C": {"Vzz_1e21_V_per_m2": 3.1, "asymmetry": 0.0}, "O": {"Vzz_1e21_V_per_m2": 12.2, "asymmetry": 1.0, "isotope": "17O", "quadrupole_coupling_size_MHz": 7.57, "highest_NQR_line_MHz": 2.0}}}, "structure": {"cell": {"a": 5.025, "c": 33.491}, "sites": [["Ba", "6a", 0, 0, 0.25], ["Mg", "6b", 0, 0, 0], ["C", "12c", 0, 0, 0.1306], ["O", "36f", 0.0418, 0.482, 0.2962]], "relaxed_in": "r²SCAN", "starting_structure": "a calculated one from the Materials Project"}, "ground_state": {"method": "r²SCAN", "program": "dft", "energy_above_hull_meV_per_atom": 1, "magnetic_order": "none"}, "notes_on_the_results": {"notes": ["Where the asymmetry is near 1, Vzz's sign and axis say little."]}, "run_times": {"this_property": ["r²SCAN single point with electric field gradients (20 atoms, 200 k-points): 8 s on 4 vCPUs (AMD EPYC)."]}}